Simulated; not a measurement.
{"title": "Ru dissolved in orthorhombic MoN", "series": ["Guests in orthorhombic MoN, between the sites", "Guests in orthorhombic MoN, on the Mo site", "Guests in orthorhombic MoN, on the N site", "Ru in conducting nitrides, between the sites", "Ru in conducting nitrides, on a metal's site", "Ru in conducting nitrides, on a non-metal's site"], "method": "Plane-wave PAW DFT in our DFT code, in a neutral periodic cell of the ideal crystal, of fixed size, at 0 K, with no zero-point energy or spin–orbit coupling. The learned potential PET-OMat-S 1.0 proposed starting structures, and gives none of the values. r²SCAN relaxed them with quicker settings: a 2×2×2 k-mesh, a smearing of 0.2 eV, coarser grids, larger cores for a host's late metals, and plane waves that fade out around 390 eV. r²SCAN's energies are single points at those structures, on a 7×7×6 mesh (interpolated from a coarser one) with that cutoff at 510 eV and a search for lower electronic and magnetic states, and are extrapolated from a smearing of 0.1 eV to none. PBEsol, RPBE and optB86b-vdW gave single points on the coarse mesh, with spin only where r²SCAN has moments and with those structures stretched to each one's own lattice, and take r²SCAN's correction for the mesh.", "definitions": "A solution energy is that of putting one guest atom in the crystal, and is positive where that costs energy. The guest comes from hexagonal close-packed Ru. A removed host atom goes to a reservoir at either of two limits. Each is where the host meets that pure element (body-centred cubic Mo; N₂ gas) or, if that comes first, where the other element's vacancies cost nothing. Each method has its own limits, which are named as in r²SCAN. These are outer bounds, which ignore antisites, the host's other compounds and any that the guest would form. A relaxation volume is by how much the defect would swell the crystal at a fixed shape (which the bulk modulus also assumes), from the cell's pressure. The strain energy is roughly what that swelling would take off the solution energy, and hasn't been taken off. A route's highest saddle includes the making of any vacancy, and so is its activation energy in equilibrium, along its easiest direction. Routes and sites that aren't listed aren't compared, and may be lower.", "known_errors": "These solution energies haven't been checked against measurements. Interstitials' barriers in compounds haven't been checked against measurements. In compounds, activation energies were on average 51% off the measured ones, and 9 of 10 were too high. That misses our mark for the values. In tests, a final mesh 1.6 times as dense moved 9 solution energies by 0.03 eV on average (0.9% of their size, and 0.06 eV at most). Cells of twice the size moved 15 solution energies by 0.05 eV on average (1.4% of their size, and 0.19 eV at most). VASP in our DFT code's place moved 9 solution energies by 0.01 eV on average (0.3% of their size, and 0.03 eV at most).", "doubts": ["Some of these results are doubtful; see the notes after them."], "host": {"name": "orthorhombic MoN", "structure": "MnP type, a distortion of the NiAs stacking, as a model of the hexagonal δ phase, which is unstable at 0 K in r²SCAN", "space_group": "Pnma (62)", "r²SCAN lattice constants, Å": [5.619, 2.854, 5.016], "r²SCAN bulk modulus, GPa": 355, "supercell": "96 sites, at least 10.24 Å from their images", "formation energy, eV per atom": {"r²SCAN": -0.51, "PBEsol": -0.61, "RPBE": -0.22, "optB86b-vdW": -0.59}, "r²SCAN mean Bader charges, e": {"Mo": 1.48, "N": -1.48}, "r²SCAN chemical potentials, in eV from the pure elements'": {"Mo-rich": {"Mo": 0.0, "N": -1.03}, "N-rich": {"Mo": -1.03, "N": 0.0}}}, "sites": {"on the Mo site": {"solution energy, eV": {"against pure Mo": {"r²SCAN": 1.82, "PBEsol": 1.9, "RPBE": 1.8, "optB86b-vdW": 1.88}, "Mo-rich": {"r²SCAN": 1.82, "PBEsol": 1.9, "RPBE": 1.8, "optB86b-vdW": 1.88}, "N-rich": {"r²SCAN": 0.8, "PBEsol": 0.83, "RPBE": 1.36, "optB86b-vdW": 0.81}}, "agreement": "r²SCAN, PBEsol, RPBE and optB86b-vdW put its value against pure Mo from 1.80 to 1.90 eV, a spread of 5% of r²SCAN's value.", "in r²SCAN": {"guest's nearest atoms' distances, Å": {"N": [2.16, 2.16, 2.17, 2.2, 2.21, 2.23], "Mo": [2.72, 2.72, 2.8]}, "guest's Bader charge, e": 0.92, "guest's Bader volume, Å³": 11.7, "guest's moment, μB": 0.0, "relaxation volume, Å³": -0.9, "those distances in the perfect crystal, Å": {"N": [2.15, 2.18, 2.18, 2.18, 2.18, 2.22], "Mo": [2.65, 2.65]}, "guest's distance from the site, Å": 0.02, "largest move of a host atom, Å": 0.1, "strain energy of the fixed cell, eV": 0.0, "atoms around the guest (x y z from it, Å)": "N 1.26 1.45 -0.98; N 1.45 0.01 1.60; N 1.32 -1.44 -0.94; N -1.48 -1.43 0.76; N -1.50 1.45 0.73; N -1.30 -0.01 -1.81; Mo 0.00 1.53 2.25; Mo 0.00 -1.51 2.26; Mo 2.79 0.06 -0.24; Mo -2.81 -0.04 -0.26; Mo -0.01 -2.89 0.01; Mo -0.01 2.92 0.01; Mo 0.01 -1.49 -2.75; Mo 0.01 1.49 -2.78; N -1.27 0.02 3.23"}}, "on the N site": {"solution energy, eV": {"against pure N": {"r²SCAN": 7.03, "PBEsol": 7.17, "RPBE": 6.03, "optB86b-vdW": 6.95}, "Mo-rich": {"r²SCAN": 6.0, "PBEsol": 5.96, "RPBE": 5.59, "optB86b-vdW": 5.77}, "N-rich": {"r²SCAN": 7.03, "PBEsol": 7.03, "RPBE": 6.03, "optB86b-vdW": 6.84}}, "agreement": "r²SCAN, PBEsol, RPBE and optB86b-vdW put its value against pure N from 6.03 to 7.17 eV, a spread of 16% of r²SCAN's value.", "in r²SCAN": {"guest's nearest atoms' distances, Å": {"Mo": [2.29, 2.29, 2.31, 2.47, 2.49, 2.51], "N": [2.87, 2.89, 2.92, 2.93, 2.96, 2.96, 2.97, 2.97]}, "guest's Bader charge, e": -0.61, "guest's Bader volume, Å³": 14.4, "guest's moment, μB": 0.0, "relaxation volume, Å³": 13.8, "those distances in the perfect crystal, Å": {"Mo": [2.15, 2.18, 2.18, 2.18, 2.18, 2.22]}, "guest's distance from the site, Å": 0.22, "largest move of a host atom, Å": 0.25, "strain energy of the fixed cell, eV": 0.22, "atoms around the guest (x y z from it, Å)": "Mo -1.16 1.62 -1.12; Mo -1.14 -1.66 -1.08; Mo -1.12 0.01 2.02; Mo 1.78 1.55 -0.71; Mo 1.77 -1.59 -0.73; Mo 1.81 -0.13 1.73; N 0.20 2.86 0.02; N -2.38 1.43 0.81; N 0.21 -2.91 0.02; N 0.41 1.41 2.53; N 0.36 1.45 -2.55; N 0.35 -1.45 2.56; N 0.42 -1.50 -2.53; N -2.43 -1.47 0.87; N -2.56 -0.04 -1.74; Mo -1.08 -0.08 -3.24; N 2.99 -0.01 -1.68"}}, "added, as an interstitial": {"solution energy, eV": {"r²SCAN": 7.36, "PBEsol": 6.92, "RPBE": 6.62, "optB86b-vdW": 6.91}, "agreement": "r²SCAN, PBEsol, RPBE and optB86b-vdW put it from 6.62 to 7.36 eV, a spread of 10% of r²SCAN's value.", "in r²SCAN": {"form": "The guest lies off the sites, 1.66 Å from the nearest.", "guest's nearest atoms' distances, Å": {"N": [1.9, 1.9, 1.92], "Mo": [2.44, 2.45, 2.46, 2.46, 2.47]}, "guest's Bader charge, e": 0.33, "guest's Bader volume, Å³": 10.7, "guest's moment, μB": 0.0, "relaxation volume, Å³": 20.2, "atoms around the guest (x y z from it, Å)": "N 0.07 -1.63 -0.97; N 0.11 1.65 -0.95; N -0.17 0.02 1.91; Mo -1.54 -1.66 0.91; Mo -1.53 0.00 -1.92; Mo -1.56 1.66 0.93; Mo 1.54 1.65 0.98; Mo 1.56 -1.63 1.01; Mo 1.53 0.01 -1.97; N 2.75 0.01 -0.03; N -2.91 0.01 -0.04; N -0.07 -2.86 1.71; N -0.07 2.87 1.71; N 0.00 0.01 -3.42", "strain energy of the fixed cell, eV": 0.47}}}, "compared": {"Mo-rich": {"lowest of these sites": {"r²SCAN": "Mo site", "PBEsol": "Mo site", "RPBE": "Mo site", "optB86b-vdW": "Mo site"}, "each route's highest saddle over the guest on its lowest site, eV": {"as an interstitial": {"r²SCAN": 8.06, "PBEsol": 7.92, "RPBE": 7.31, "optB86b-vdW": 7.7}, "by Mo vacancies": {"r²SCAN": 3.43, "PBEsol": 3.95, "RPBE": 2.95, "optB86b-vdW": 3.8}}, "lowest of these routes": {"r²SCAN": "by Mo vacancies", "PBEsol": "by Mo vacancies", "RPBE": "by Mo vacancies", "optB86b-vdW": "by Mo vacancies"}}, "N-rich": {"lowest of these sites": {"r²SCAN": "Mo site", "PBEsol": "Mo site", "RPBE": "Mo site", "optB86b-vdW": "Mo site"}, "each route's highest saddle over the guest on its lowest site, or in a pair with a vacancy where that lies lower, eV": {"as an interstitial": {"r²SCAN": 9.29, "PBEsol": 9.24, "RPBE": 7.89, "optB86b-vdW": 9.02}, "by Mo vacancies": {"r²SCAN": 2.61, "PBEsol": 3.14, "RPBE": 2.66, "optB86b-vdW": 2.97}}, "such a pair's depth under the lowest site, with its vacancy paid for and with no clusters, eV": {"on Mo sites": {"r²SCAN": 0.21, "PBEsol": 0.26, "RPBE": 0.15, "optB86b-vdW": 0.25}}, "lowest of these routes": {"r²SCAN": "by Mo vacancies", "PBEsol": "by Mo vacancies", "RPBE": "by Mo vacancies", "optB86b-vdW": "by Mo vacancies"}}}, "notes_on_the_results": {"doubts": ["With the quicker settings the perfect supercell distorts by itself, and gains 0.07 eV. Its defects may distort it differently, so their energies are uncertain by about that much.", "The route as an interstitial has doubts, which its own record lists.", "The route by Mo vacancies has doubts, which its own record lists."]}, "run_times": ["r²SCAN relaxation of the perfect supercell, in our DFT code (96 atoms): 48 s on 16 vCPUs (AMD EPYC).", "r²SCAN single points at the full cutoff, on the fine mesh with a search for lower electronic states, and on the coarse mesh, in our DFT code, 7 runs (96 to 97 atoms): 603 to 907 s each on 16 vCPUs (AMD EPYC, Intel Xeon).", "single points in PBEsol, RPBE, optB86b-vdW, in our DFT code, 4 runs (96 to 97 atoms): 63 to 813 s each on 8 vCPUs (AMD EPYC, Intel Xeon).", "relaxations of a reference crystal or molecule in each functional, in our DFT code, 8 runs (1 to 8 atoms): 6 to 66 s each on 8 vCPUs (AMD EPYC).", "a search for single sites' forms with the learned potential PET-OMat-S 1.0, which only proposes structures, 2 runs (96 atoms): 43 to 106 s each on 4 vCPUs (AMD EPYC).", "r²SCAN relaxations of one site, in our DFT code, 2 runs (96 atoms): 167 to 250 s each on 8 vCPUs (AMD EPYC).", "a search for forms and paths with the learned potential PET-OMat-S 1.0, which only proposes structures (97 atoms): 1,001 s on 8 vCPUs (AMD EPYC).", "a stretch of the search for the lowest path, which is many r²SCAN relaxations and elastic bands, in our DFT code, 4 runs (97 atoms): 1,210 to 3,220 s each on 16 vCPUs (AMD EPYC, Intel Xeon).", "single points in HSE06, in our DFT code (97 atoms): 44 s on one H200."]}